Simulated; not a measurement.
{"formula": "CaMg5Se6", "space_group": "C2/m", "property": "elastic stiffness", "method": {"name": "r²SCAN, from the stresses under strains of about 1% with the atoms relaxed, at 0 K", "program": "dft", "known_error": "In our tests of r²SCAN on semiconductors and insulators without moments, the bulk modulus was typically 6% from the measured one (167 crystals), and the shear modulus 4%, mostly too high (57)."}, "notes": ["The constants are the independent ones, in Voigt's notation, with x along a and y in the plane of a and b.", "The first three moduli are a polycrystal's, as Hill's means of Reuss's and Voigt's bounds, and they give the sound speeds and the Debye temperature. The hydrostatic bulk modulus is a single crystal's, in the limit of zero pressure. The minimum conductivity is Cahill's estimate of what vibrations alone would carry in the same solid fully disordered, at high temperature, and isn't the crystal's.", "An elastically stable crystal can still have unstable vibrations.", "The remaining notes are on the crystal's structure and ground state.", "The gap in r²SCAN is typically 20 to 30% too narrow, by our tests."], "values": {"bulk_modulus_GPa": 62.9, "shear_modulus_GPa": 42.3, "young_modulus_GPa": 104, "poisson_ratio": 0.23, "elastically_stable": true, "elastic_constants_GPa": {"C11": 120, "C12": 34.9, "C13": 34.3, "C22": 119, "C23": 33.8, "C33": 121, "C44": 41.4, "C55": 43.0, "C66": 41.6, "C15": -0.1, "C25": -0.6, "C35": -0.5, "C46": -0.8}, "density_g_per_cm3": 4.1, "hydrostatic_bulk_modulus_GPa": 62.9, "bulk_modulus_bounds_GPa": [62.9, 62.9], "shear_modulus_bounds_GPa": [42.3, 42.3], "universal_anisotropy_index": 0.0, "bulk_over_shear_modulus": 1.49, "young_moduli_along_x_y_z_GPa": [105, 104, 106], "linear_compressibilities_along_x_y_z_per_TPa": [5.26, 5.37, 5.28], "longitudinal_sound_speed_km_per_s": 5.39, "transverse_sound_speed_km_per_s": 3.21, "mean_sound_speed_km_per_s": 3.56, "debye_temperature_K": 381, "minimum_lattice_thermal_conductivity_W_per_m_K": 0.85}, "structure": {"cell": {"a": 6.803, "b": 11.792, "c": 6.801, "beta": 109.43}, "sites": [["Ca", "2a", 0, 0, 0], ["Mg", "2d", 0, 0.5, 0.5], ["Mg", "4g", 0, 0.3321, 0], ["Mg", "4h", 0, 0.166, 0.5], ["Se", "4i", 0.259, 0, 0.7401], ["Se", "8j", 0.2409, 0.327, 0.7446]], "relaxed_in": "r²SCAN", "starting_structure": "a calculated one from the Alexandria database"}, "ground_state": {"method": "r²SCAN", "program": "dft", "energy_above_hull_meV_per_atom": 26, "magnetic_order": "none"}, "run_times": {"this_property": ["r²SCAN relaxation in a fixed cell for the elastic constants, 8 runs (12 atoms, 80 k-points, 3 steps): 10 to 16 s each on 16 vCPUs (AMD EPYC), summing to 99 s."]}}